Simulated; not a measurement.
{"title": "A matched pair for the selective deposition of Mo: MoO₂Cl₂, with EtI as the inhibitor, on TiN(100) and on Al₂O₃", "precursor": "MoO₂Cl₂ [dichlorodioxomolybdenum]", "inhibitor": "EtI [iodoethane]", "co-reactant": "H₂ [hydrogen]", "series": ["Selective deposition: MoO₂Cl₂ [dichlorodioxomolybdenum], after each inhibitor, on two surfaces. The first is bare TiN(100), and the second is amorphous Al₂O₃ with 7.2 OH per nm²"], "method": "Plane-wave PAW DFT, on periodic slabs. Learned potentials quenched any glass and proposed the poses and paths, and r²SCAN+rVV10 refined the lowest, so it gives the structures, bond lengths and charges. The other functionals' energies are single points on those structures, with hybrids only where the slab has a gap. A lower pose or path may exist, and only a few sorts of first reaction were searched. On a layer those were up to three sorts at what is left of the surface, and one attack on the inhibitor.", "known_errors": "Such calculations failed our test of whether they predict a measured selectivity. A kinetic rule, which we fixed beforehand, turned their energies into a call of growth on one surface, on the other, or with no selectivity. It was right for 22 of 50 published cases (44%), where always saying “no selectivity” is right for 25. Of the 25 selective cases it got 6 and had 3 backwards, and it called 9 of the other 25 selective. Where all the functionals agreed it was right for 19 of 38. On 24 further cases it got 11, as does that same guess. This tests the slabs, the energies and that rule together, and says nothing of any one energy's accuracy. The simpler comparisons of rates that are given here weren't tested themselves, and neither they nor the methods' agreement should be read as a forecast of whether or where a film grows. Each surface is one small, ideal patch, which is taken to stay as it is. A rate is that of the most reactive site that was found, however scarce, so a face with few such sites can seem as reactive as one with many. Steps, grain boundaries, dirt, later reactions, the precursor's decomposition in the gas and the growth of nuclei are left out, so a ratio of first steps' rates isn't a film's selectivity. This method's transition states missed our check against measurements: r²SCAN+rVV10 put 18 of 19, mostly of small molecules on silicon and metals, lower against the gas than experiments do, and was off by 0.38 eV on average (76% of their mean size, or 3.7 decades in a rate at 250 °C), and rev-vdW-DF2 by 0.30 eV (59%). A second check judged r²SCAN+rVV10's mean errors by pass marks that we fixed beforehand. Its measurements are mostly of small molecules, and its desorptions mostly of weakly bound ones, near 200 K. The 55 free-energy barriers to desorption from metals were 22% off, mostly too high, which passes, but is no better than guessing one value for all (rev-vdW-DF2 was 30% off, mostly too low, and misses). Without Au and Ag r²SCAN+rVV10's error is 32%, which would miss. The 31 on bare oxides and graphite were 18% off, which passes (rev-vdW-DF2 was 29% off, and misses). The 20 prefactors of desorption were 1.5 decades off, mostly too high, which only just passes, but is no better than guessing one value for all. The 16 free-energy barriers to a first reaction on metals were 26% off, mostly too low, which misses (rev-vdW-DF2 was 26% off, mostly too low, and misses). The 14 free-energy barriers to a layer's decomposition on metals were 51% off, mostly too high, which misses, and is no better than guessing one value for all (rev-vdW-DF2 was 50% off, and misses). The worst was four times too high, in a perfect layer that left its fragments no free site, and 3 more layers gave no value. The 10 chances that a precursor reacts at a collision were 4.2 decades off, too high in 8, which misses, and is no better than guessing one value for all (rev-vdW-DF2 was 4.0 decades off, too high in 8, and misses). About half of those references are our estimates from the dose that saturates a face, whereas the calculation is for its best site. The 12 chances that H₂ or CH₄ reacts at a collision with a metal were 1.6 decades off, too high in 12, which passes (rev-vdW-DF2 was 1.0 decades off, too high in 10, and passes). The 43 full layers' densities were 27% off, which misses. On metals the outcome was right for 42 of 43 molecules that react on heating, and 18 of 27 that leave whole, which misses. Another 5 of its slowest cases hadn't ended. No rate was checked for a precursor of Mo, Ru or Hf, on a native oxide, or for any precursor on a layer. The Al₂O₃ slab isn't in its lowest form. The values here count from the slab as it was prepared, unless they say otherwise.", "definitions": "Energies are electronic ones, in eV, with no zero-point term. A binding energy, a top and a reaction energy count from the surface and the molecule apart, and are negative where they lie lower. A reaction's top is its highest saddle, or what stands in for one, and its products may lie higher still. Its barrier is that top above the whole molecule's bound state, as it's given. No barrier was searched between that state and the gas or a path's start, so the desorption barrier is taken as the binding's size. A reaction's values are those of the site where its path was followed, and its product may lie lower at another. A table of the fastest reaction's rates takes each method's own fastest at each temperature. But on a layer each reaction's way in from the gas was followed too, and gives the top where it's the harder step. A layer's loss counts from the intact layer, with any co-reactant apart. It's that of one of the better-held molecules, so a weaker one may go sooner, and the last ones later. A method that has no value for it is given r²SCAN+rVV10's in the fates. Those and the uptakes are a freshly dosed layer's, before any co-reactant. A star marks what is bound to the surface, and ·H a molecule or ligand that has taken up a hydrogen.", "rates": {"about": "Rates are by transition-state theory, from each named method's energies on r²SCAN+rVV10's structures, with a value for each temperature. The spread is the range of the methods' logarithms. rev-vdW-DF2 and optB88-vdW are close kin, so their agreement shows little. Gases are ideal, with their translation, rigid rotation, symmetry number and spin. Calculated vibrations are r²SCAN+rVV10's harmonic ones, of the whole molecule and of the surface's light atoms that it engages. A small imaginary one counts as real, and any under 50 cm⁻¹ is raised to that. Vibrations from the clean face are r²SCAN+rVV10's harmonic ones for the same sort of state without the inhibitor, so they leave out any entropy that crowding takes. Estimated vibrations come from a rule of ours, which turns a gas's rigid motions into soft vibrations and is fitted to calculated ones, so their prefactors are only typical ones. On 919 calculated states, most of them outside that fit, it misses the free energy's thermal part by 12% on average (about 13-fold in a rate at 280 °C), and by far more with bulky ligands, so it's shifted to match a like calculated state where there is one. Every site is taken to cover 0.2 nm², to match the calculated one, to ignore its neighbours and to trap each molecule that strikes it while it's empty. Desorption follows from that by detailed balance. “At once” marks a constant over kT/h, about 10¹³ s⁻¹, where this theory fails and no spread is given. A reaction's rate is how fast an unreacted site is converted for good, if that were its only reaction. A product can fall back until its by-product leaves, or until a further step uses it up, which is assumed to take a second. Only the time that a site spends unreacted is counted, so a rate can exceed that step's. A reaction with no barrier, whose product lies below the bound molecule, is taken straight from the gas, with no wait as that molecule, so its rate is an upper limit. A layer's group that leaves as a molecule counts as lost only once it's in the gas. The rate includes the wait for a molecule, so it can't exceed the collisions, and methods that all reach that limit may still differ on the barrier. Tunnelling, other conformers and a weakly bound molecule's free gliding are left out, so the spread isn't the whole error. These are single steps on an ideal face, and not rates of growth.", "celsius": [250, 400, 550], "pressures_Pa": {"precursor": 10, "inhibitor": 100, "co-reactant": 100}}, "surfaces": {"TiN(100)": {"is": "bare TiN(100)", "work_function_eV": {"r²SCAN+rVV10": 2.79}}, "Al₂O₃": {"is": "amorphous Al₂O₃ with 7.2 OH per nm²", "note": "This is one patch of 1.1 nm² of one glass, whose sites differ from each other and from other patches'.", "slab's_band_edges_from_the_vacuum_eV": {"r²SCAN+rVV10": {"highest_filled": -6.72, "lowest_empty": -2.14}, "HSE06-D3(BJ)": {"highest_filled": -7.6, "lowest_empty": -1.92}}}}, "precursor_on_the_clean_surfaces": {"TiN(100)": {"cell": "1.16 nm², 104 atoms before the gas, 3×3 k-points and 540 eV", "whole_molecule": {"held_by": "2 bonds between its O and the face's Ti, 1 bond between its Mo and the face's N and 2 bonds between its Cl and the face's Ti", "shortest_distances_Å": {"its O to the face's Ti": 1.91, "its Mo to the face's N": 2.03, "its Cl to the face's Ti": 2.45}, "its_most_stretched_bond": "Mo–Cl, by 13%", "bader_charge_of_the_bound_molecule_e": -1.6, "binding_energy_eV": {"r²SCAN+rVV10": -4.87, "rev-vdW-DF2": -4.16, "optB88-vdW": -4.36, "spread": "0.71 eV (15%)"}, "vibrations": "calculated", "desorption": {"log10_prefactor_per_second_at_400_C": 18.5, "log10_rate_constant_per_second": {"r²SCAN+rVV10": [-27.1, -16.9, -10.5], "rev-vdW-DF2": [-20.3, -11.6, -6.1], "optB88-vdW": [-22.2, -13.1, -7.4], "spread": [6.8, 5.3, 4.4]}}}, "fastest_reaction_by_r²SCAN+rVV10_at_400_C": {"equation": "MoO₂Cl₂ → MoO₂Cl* + Cl*", "doubts": ["Some of these results are doubtful; see the notes after them."], "sort": "scission of its Mo–Cl bond", "lengths_at_its_top_Å": {"Mo–Cl, parting": 4.0}, "bader_charge_of_the_gas's_atoms_at_its_end_e": -1.69, "barrier_eV": {"r²SCAN+rVV10": 0.91, "rev-vdW-DF2": 0.9, "optB88-vdW": 0.88, "spread": "0.03 eV (3%)"}, "top_eV": {"r²SCAN+rVV10": -3.95, "rev-vdW-DF2": -3.25, "optB88-vdW": -3.48, "spread": "0.70 eV (18%)"}, "reaction_energy_eV": {"r²SCAN+rVV10": -4.26, "rev-vdW-DF2": -3.53, "optB88-vdW": -3.77, "spread": "0.73 eV (17%)"}, "vibrations": "calculated", "log10_prefactor_per_second_at_400_C": 12.6, "notes_on_the_results": {"doubts": ["By r²SCAN+rVV10 at 400 °C its product mostly falls back, so its rate rests on the assumed further step, and would be higher if that is quicker."]}}, "log10_rate_of_the_fastest_reaction_per_site_per_second": {"r²SCAN+rVV10": [-5.3, -4.0, -3.2], "rev-vdW-DF2": [-5.5, -4.2, -3.3], "optB88-vdW": [-5.2, -3.9, -3.1], "spread": [0.3, 0.3, 0.2]}}, "Al₂O₃": "It isn't given here."}, "inhibitor_on_the_clean_surfaces": {"TiN(100)": {"cell": "1.16 nm², 104 atoms before the gas, 3×3 k-points and 510 eV", "whole_molecule": {"held_by": "1 bond between its I and the face's Ti", "shortest_distances_Å": {"its I to the face's Ti": 3.06}, "bader_charge_of_the_bound_molecule_e": -0.04, "binding_energy_eV": {"r²SCAN+rVV10": -0.71, "rev-vdW-DF2": -0.6, "optB88-vdW": -0.7, "spread": "0.11 eV (15%)"}, "vibrations": "calculated", "desorption": {"log10_prefactor_per_second_at_400_C": 15.9, "log10_rate_constant_per_second": {"r²SCAN+rVV10": [10.3, 11.6, 12.3], "rev-vdW-DF2": [11.3, 12.4, 13.0], "optB88-vdW": [10.3, 11.6, 12.3], "spread": [1.0, 0.8, 0.7]}}}, "fastest_reaction_by_r²SCAN+rVV10_at_400_C": {"equation": "EtI → I* + C₂H₅*", "doubts": ["Some of these results are doubtful; see the notes after them."], "sort": "scission of its C–I bond", "bader_charge_of_the_gas's_atoms_at_its_end_e": -1.14, "reaction_energy_eV": {"r²SCAN+rVV10": -2.24, "rev-vdW-DF2": -1.73, "optB88-vdW": -1.95, "spread": "0.51 eV (23%)"}, "vibrations": "calculated", "notes_on_the_results": {"doubts": ["No barrier was found on the path to its product, so its rate is an upper limit."]}}, "log10_rate_of_the_fastest_reaction_per_site_per_second": {"r²SCAN+rVV10": [5.3, 4.9, 2.1], "rev-vdW-DF2": [4.8, 1.3, -1.0], "optB88-vdW": [5.3, 2.9, 0.3], "spread": [0.5, 3.6, 3.1]}, "other_reactions": [{"equation": "EtI → C₂H₄I* + H*, by C–H scission, with the H going to the face's N", "doubts": ["Some of these results are doubtful; see the notes after them."], "r²SCAN+rVV10": {"reaction_energy_eV": 0.12}, "notes_on_the_results": {"doubts": ["At 400 °C its product mostly falls back.", "Another proposed path, which might be lower, came to nothing in DFT."]}}]}, "Al₂O₃": {"whole_molecule": {"held_by": "1 bond between its I and the face's Al", "shortest_distances_Å": {"its I to the face's Al": 3.13}, "bader_charge_of_the_bound_molecule_e": 0.04, "binding_energy_eV": {"r²SCAN+rVV10": -0.66, "rev-vdW-DF2": -0.6, "optB88-vdW": -0.76, "HSE06-D3(BJ)": -0.77, "ωB97M-V": -0.71, "spread": "0.17 eV (26%)"}, "vibrations": "calculated", "desorption": {"log10_prefactor_per_second_at_400_C": 16.2, "log10_rate_constant_per_second": {"r²SCAN+rVV10": [11.2, 12.3, 13.0], "rev-vdW-DF2": [11.8, 12.8, "at once"], "optB88-vdW": [10.2, 11.6, 12.4], "HSE06-D3(BJ)": [10.1, 11.5, 12.3], "ωB97M-V": [10.7, 11.9, 12.7], "spread": [1.7, 1.3, null]}}}, "fastest_reaction_by_r²SCAN+rVV10_at_400_C": {"equation": "O–H* + EtI → O–C₂H₅* + HI", "sort": "exchange of its I with the face's O–H", "lengths_at_its_top_Å": {"O–H, parting": 1.48, "C–I, parting": 3.82, "H–I, forming": 1.75, "C–O, forming": 1.41}, "barrier_eV": {"r²SCAN+rVV10": 0.85, "rev-vdW-DF2": 0.83, "optB88-vdW": 0.89, "HSE06-D3(BJ)": 0.92, "ωB97M-V": 0.98, "spread": "0.15 eV (18%)"}, "top_eV": {"r²SCAN+rVV10": 0.2, "rev-vdW-DF2": 0.24, "optB88-vdW": 0.13, "HSE06-D3(BJ)": 0.15, "ωB97M-V": 0.27, "spread": "0.14 eV (70%)"}, "desorption_barrier_of_the_by_product_eV": {"r²SCAN+rVV10": 0.21, "rev-vdW-DF2": 0.17, "optB88-vdW": 0.25, "HSE06-D3(BJ)": 0.31, "ωB97M-V": 0.18, "spread": "0.14 eV (67%)"}, "vibrations": "calculated", "log10_prefactor_per_second_at_400_C": 12.0}, "log10_rate_of_the_fastest_reaction_per_site_per_second": {"r²SCAN+rVV10": [-1.1, -0.7, -0.4], "rev-vdW-DF2": [-1.5, -1.0, -0.7], "optB88-vdW": [-0.4, -0.2, 0.0], "HSE06-D3(BJ)": [-0.7, -0.4, -0.1], "ωB97M-V": [-1.8, -1.3, -0.9], "spread": [1.4, 1.1, 0.9]}, "other_reactions": [{"equation": "EtI → I* + C₂H₅*", "doubts": ["Some of these results are doubtful; see the notes after them."], "r²SCAN+rVV10": {"reaction_energy_eV": -0.35}, "notes_on_the_results": {"doubts": ["At 400 °C its product mostly falls back.", "Its reaction energy is that of a lower form of the product, to which no way was calculated."]}}]}}, "inhibitor_layers": {"TiN(100)": {"form": "a layer of C₂H₅ and I from EtI, held by C–Ti bonds (EtI → C₂H₅* + I*)", "doubts": ["Some of these results are doubtful; see the notes after them."], "molecules_in_the_cell": 3, "molecules_per_nm2": 1.7, "height_Å": 3.8, "bonds_to_the_face_of_its_largest_fragment": {"C–Ti": {"for_each_molecule": 1.0, "mean_Å": 2.13}}, "share_of_the_face_hidden_from_above": 0.53, "widest_opening_from_above_Å": 5.0, "widest_opening_with_one_missing_Å": 8.2, "energy_of_adding_the_first_eV": {"r²SCAN+rVV10": -2.29, "rev-vdW-DF2": -1.78, "optB88-vdW": -1.99, "spread": "0.51 eV (22%)"}, "loss_by_heat": {"equation": "C₂H₅* → C₂H₄ + H*", "doubts": ["Some of these results are doubtful; see the notes after them."], "top_eV": {"r²SCAN+rVV10": 1.34, "rev-vdW-DF2": 1.21, "optB88-vdW": 1.2, "spread": "0.14 eV (10%)"}, "reaction_energy_with_the_by_product_in_the_gas_eV": {"r²SCAN+rVV10": 1.78, "rev-vdW-DF2": 1.58, "optB88-vdW": 1.63, "spread": "0.20 eV (11%)"}, "vibrations": "calculated", "log10_rate_per_molecule_per_second": {"r²SCAN+rVV10": [1.0, 3.8, 5.6], "rev-vdW-DF2": [2.5, 4.9, 6.5], "optB88-vdW": [2.3, 4.9, 6.5], "spread": [1.5, 1.1, 0.9]}, "notes_on_the_results": {"doubts": ["The layer is crowded, in that its weakest molecule gains 0.3 eV less than a lone one in r²SCAN+rVV10. Any one molecule's loss can relieve that, so a fast loss may only thin the layer."]}}, "loss_by_H₂": {"equation": "C₂H₅* + H₂ → C₂H₆ + H*", "doubts": ["Some of these results are doubtful; see the notes after them."], "top_eV": {"r²SCAN+rVV10": 0.41, "rev-vdW-DF2": 0.43, "optB88-vdW": 0.5, "spread": "0.09 eV (22%)"}, "reaction_energy_with_the_by_product_in_the_gas_eV": {"r²SCAN+rVV10": -0.04, "rev-vdW-DF2": -0.06, "optB88-vdW": 0.03, "spread": "0.09 eV"}, "vibrations": "calculated", "log10_rate_per_molecule_per_second": {"r²SCAN+rVV10": [-1.2, -0.2, 0.4], "rev-vdW-DF2": [-1.4, -0.4, 0.3], "optB88-vdW": [-2.0, -0.9, -0.1], "spread": [0.8, 0.7, 0.5]}, "notes_on_the_results": {"doubts": ["The layer is crowded, in that its weakest molecule gains 0.3 eV less than a lone one in r²SCAN+rVV10. Any one molecule's loss can relieve that, so a fast loss may only thin the layer."]}}, "notes_on_the_results": {"doubts": ["The program warned of the cell with 1 molecule (density in vacuum).", "The program warned of the cell with 2 molecules (density in vacuum).", "The program warned of the cell with 3 molecules (density in vacuum).", "The program warned of the cell with 4 molecules (density in vacuum)."]}}}, "precursor_on_a_full_layer": {"TiN(100)": {"note": "These take the layer as given, though r²SCAN+rVV10 doesn't show it to stay at 250 or 400 or 550 °C.", "cell": "1.78 nm², with 184 atoms in the slab and its layer, 2×2 k-points and a cutoff of 540 eV", "not_searched": ["No further reaction was searched, since in the learned potential the precursor reacts freely with the face itself."], "whole_molecule": {"held_by": "bonding of its O to the face's Ti, bonding of its Cl to the face's Ti, bonding of its Mo to an inhibitor's I and bonding of its Mo to the face's N", "shortest_distances_Å": {"its Cl to the face's Ti": 2.41, "its O to the face's Ti": 1.9}, "height_of_its_Mo_above_the_undisturbed_layer's_highest_heavy_atom_Å": -0.4, "bader_charge_of_the_bound_molecule_e": -1.14, "binding_energy_eV": {"r²SCAN+rVV10": -3.67, "rev-vdW-DF2": -3.13, "optB88-vdW": -3.35, "spread": "0.54 eV (15%)"}, "vibrations": "estimated", "desorption": {"log10_prefactor_per_second_at_400_C": 19.1, "log10_rate_constant_per_second": {"r²SCAN+rVV10": [-15.6, -7.8, -2.9], "rev-vdW-DF2": [-10.4, -3.8, 0.4], "optB88-vdW": [-12.5, -5.4, -1.0], "spread": [5.2, 4.0, 3.3]}}}, "fastest_reaction_by_r²SCAN+rVV10_at_400_C": {"equation": "MoO₂Cl₂ → MoO₂Cl* + Cl*", "doubts": ["Some of these results are doubtful; see the notes after them."], "sort": "scission of its Mo–Cl bond", "lengths_at_its_top_Å": {"Mo–Cl, parting": 3.77}, "barrier_eV": {"r²SCAN+rVV10": 0.43, "rev-vdW-DF2": 0.49, "optB88-vdW": 0.45, "spread": "0.06 eV (14%)"}, "top_eV": {"r²SCAN+rVV10": -3.24, "rev-vdW-DF2": -2.64, "optB88-vdW": -2.89, "spread": "0.60 eV (19%)"}, "reaction_energy_eV": {"r²SCAN+rVV10": -3.51, "rev-vdW-DF2": -2.88, "optB88-vdW": -3.14, "spread": "0.63 eV (18%)"}, "vibrations": "from the clean face and estimated", "log10_prefactor_per_second_at_400_C": 13.2, "notes_on_the_results": {"doubts": ["By r²SCAN+rVV10 at 400 °C its product mostly falls back, so its rate rests on the assumed further step, and would be higher if that is quicker."]}}, "log10_rate_of_the_fastest_reaction_per_site_per_second": {"r²SCAN+rVV10": [-1.0, -0.5, -0.2], "rev-vdW-DF2": [-2.0, -1.3, -0.9], "optB88-vdW": [-1.5, -1.0, -0.6], "spread": [1.0, 0.8, 0.7]}}, "Al₂O₃": {"note": "These take the layer as given, though r²SCAN+rVV10 doesn't show it to stay at 550 °C.", "whole_molecule": {"held_by": "bonding of its Mo to the face's O and hydrogen bonding of its Cl to the face's H", "shortest_distances_Å": {"its Cl to the face's H": 2.06, "its Mo to the face's O": 2.04}, "height_of_its_Mo_above_the_undisturbed_layer's_highest_heavy_atom_Å": -1.2, "bader_charge_of_the_bound_molecule_e": -0.21, "binding_energy_eV": {"r²SCAN+rVV10": -1.0, "rev-vdW-DF2": -0.78, "optB88-vdW": -1.04, "HSE06-D3(BJ)": -1.06, "ωB97M-V": -1.07, "spread": "0.29 eV (29%)"}, "vibrations": "estimated", "desorption": {"log10_prefactor_per_second_at_400_C": 18.1, "log10_rate_constant_per_second": {"r²SCAN+rVV10": [8.6, 10.7, 12.0], "rev-vdW-DF2": [10.7, 12.3, "at once"], "optB88-vdW": [8.2, 10.4, 11.8], "HSE06-D3(BJ)": [8.0, 10.3, 11.7], "ωB97M-V": [7.9, 10.2, 11.6], "spread": [2.8, 2.1, null]}}}, "log10_rate_of_the_fastest_reaction_per_site_per_second": {"r²SCAN+rVV10": [4.0, 3.1, 2.4], "rev-vdW-DF2": [1.9, 1.3, 0.9], "optB88-vdW": [4.0, 3.1, 2.5], "HSE06-D3(BJ)": [4.0, 3.1, 2.4], "ωB97M-V": [3.9, 3.0, 2.3], "spread": [2.1, 1.8, 1.6]}}}, "precursor_on_a_layer_with_one_molecule_missing": {"TiN(100)": {"note": "These take the layer as given, though r²SCAN+rVV10 doesn't show it to stay at 250 or 400 or 550 °C.", "cell": "1.78 nm², with 176 atoms in the slab and its layer, 2×2 k-points and a cutoff of 540 eV", "doubts": ["Some of these results are doubtful; see the notes after them."], "not_searched": ["No further reaction was searched, since in the learned potential the precursor reacts freely with the face itself."], "whole_molecule": {"held_by": "bonding of its O to the face's Ti, bonding of its Mo to the face's N and bonding of its Cl to the face's Ti", "shortest_distances_Å": {"its Mo to the face's N": 2.02, "its O to the face's Ti": 1.89}, "height_of_its_Mo_above_the_undisturbed_layer's_highest_heavy_atom_Å": -0.8, "bader_charge_of_the_bound_molecule_e": -1.53, "binding_energy_eV": {"r²SCAN+rVV10": -4.53, "rev-vdW-DF2": -3.87, "optB88-vdW": -4.1, "spread": "0.66 eV (15%)"}, "vibrations": "estimated", "desorption": {"log10_prefactor_per_second_at_400_C": 19.1, "log10_rate_constant_per_second": {"r²SCAN+rVV10": [-23.8, -14.2, -8.2], "rev-vdW-DF2": [-17.5, -9.3, -4.1], "optB88-vdW": [-19.8, -11.1, -5.6], "spread": [6.3, 4.9, 4.1]}}}, "fastest_reaction_by_r²SCAN+rVV10_at_400_C": {"equation": "MoO₂Cl₂ → MoO₂Cl* + Cl*", "doubts": ["Some of these results are doubtful; see the notes after them."], "sort": "scission of its Mo–Cl bond", "lengths_at_its_top_Å": {"Mo–Cl, parting": 4.17}, "barrier_eV": {"r²SCAN+rVV10": 1.27, "rev-vdW-DF2": 1.23, "optB88-vdW": 1.23, "spread": "0.04 eV (3%)"}, "top_eV": {"r²SCAN+rVV10": -3.26, "rev-vdW-DF2": -2.64, "optB88-vdW": -2.87, "spread": "0.62 eV (19%)"}, "reaction_energy_eV": {"r²SCAN+rVV10": -3.53, "rev-vdW-DF2": -2.89, "optB88-vdW": -3.13, "spread": "0.64 eV (18%)"}, "vibrations": "from the clean face and estimated", "log10_prefactor_per_second_at_400_C": 13.2, "notes_on_the_results": {"doubts": ["By r²SCAN+rVV10 at 400 °C its product mostly falls back, so its rate rests on the assumed further step, and would be higher if that is quicker.", "Its saddle wasn't followed down to the reactants and the products."]}}, "log10_rate_of_the_fastest_reaction_per_site_per_second": {"r²SCAN+rVV10": [-9.1, -6.9, -5.4], "rev-vdW-DF2": [-9.0, -6.7, -5.3], "optB88-vdW": [-8.9, -6.7, -5.2], "spread": [0.2, 0.2, 0.2]}, "notes_on_the_results": {"doubts": ["The search moved inhibitors by up to 3.0 Å across the face, and the energies include that. No barrier to those moves was calculated, so the layer may block more than this shows."]}}, "Al₂O₃": {"note": "These take the layer as given, though r²SCAN+rVV10 doesn't show it to stay at 550 °C.", "whole_molecule": {"held_by": "bonding of its Mo to the face's O, hydrogen bonding of its O to the face's H and hydrogen bonding of its Cl to the face's H", "shortest_distances_Å": {"its O to the face's H": 1.92, "its Mo to the face's O": 2.25}, "height_of_its_Mo_above_the_undisturbed_layer's_highest_heavy_atom_Å": -0.5, "bader_charge_of_the_bound_molecule_e": -0.19, "binding_energy_eV": {"r²SCAN+rVV10": -1.18, "rev-vdW-DF2": -0.84, "optB88-vdW": -1.07, "HSE06-D3(BJ)": -1.22, "ωB97M-V": -1.23, "spread": "0.39 eV (33%)"}, "vibrations": "estimated", "desorption": {"log10_prefactor_per_second_at_400_C": 17.8, "log10_rate_constant_per_second": {"r²SCAN+rVV10": [6.6, 9.1, 10.7], "rev-vdW-DF2": [9.9, 11.6, 12.8], "optB88-vdW": [7.7, 9.9, 11.3], "HSE06-D3(BJ)": [6.2, 8.8, 10.5], "ωB97M-V": [6.2, 8.8, 10.4], "spread": [3.7, 2.8, 2.4]}}}, "fastest_reaction_by_r²SCAN+rVV10_at_400_C": {"equation": "O–H* + MoO₂Cl₂ → O–MoO₂Cl* + HCl, at another place", "doubts": ["Some of these results are doubtful; see the notes after them."], "sort": "exchange of its Cl with the face's O–H, at another place", "lengths_at_its_top_Å": {"O–H, parting": 1.23, "H–Cl, forming": 1.54, "Mo–O, forming": 2.25}, "barrier_eV": {"r²SCAN+rVV10": 0.75, "rev-vdW-DF2": 0.63, "optB88-vdW": 0.65, "HSE06-D3(BJ)": 0.79, "ωB97M-V": 0.83, "spread": "0.20 eV (27%)"}, "top_eV": {"r²SCAN+rVV10": -0.43, "rev-vdW-DF2": -0.21, "optB88-vdW": -0.43, "HSE06-D3(BJ)": -0.43, "ωB97M-V": -0.4, "spread": "0.22 eV (51%)"}, "reaction_energy_with_the_by_product_in_the_gas_eV": {"r²SCAN+rVV10": -0.46, "rev-vdW-DF2": -0.36, "optB88-vdW": -0.54, "HSE06-D3(BJ)": -0.61, "ωB97M-V": -0.57, "spread": "0.25 eV (54%)"}, "desorption_barrier_of_the_by_product_eV": {"r²SCAN+rVV10": 0.33, "rev-vdW-DF2": 0.26, "optB88-vdW": 0.34, "HSE06-D3(BJ)": 0.32, "ωB97M-V": 0.33, "spread": "0.08 eV (24%)"}, "vibrations": "calculated and estimated", "log10_prefactor_per_second_at_400_C": 13.0, "notes_on_the_results": {"doubts": ["Other bonds changed too, or an inhibitor was pushed up, and the energies include that."]}}, "log10_rate_of_the_fastest_reaction_per_site_per_second": {"r²SCAN+rVV10": [3.4, 2.5, 1.9], "rev-vdW-DF2": [1.4, 0.9, 0.6], "optB88-vdW": [3.4, 2.5, 1.9], "HSE06-D3(BJ)": [3.4, 2.5, 1.9], "ωB97M-V": [3.2, 2.3, 1.8], "spread": [2.0, 1.6, 1.3]}, "other_reactions": [{"equation": "O–H* + MoO₂Cl₂ → O–MoO₂Cl* + HCl", "doubts": ["Some of these results are doubtful; see the notes after them."], "r²SCAN+rVV10": {"reaction_energy_with_the_by_product_in_the_gas_eV": -0.35}, "notes_on_the_results": {"doubts": ["Other bonds changed too, or an inhibitor was pushed up, and the energies include that."]}}, {"equation": "O–[C₂H₅]* + MoO₂Cl₂ → O–MoOCl₂(O[C₂H₅])*, where the inhibitor's group is in square brackets", "doubts": ["Some of these results are doubtful; see the notes after them."], "r²SCAN+rVV10": {"top_eV": 1.47, "reaction_energy_eV": -0.86}, "notes_on_the_results": {"doubts": ["Other bonds changed too, or an inhibitor was pushed up, and the energies include that."]}}]}}, "run_times": {"about": "Measured hours of all the calculations that this pair draws on, most of which other records share. A card is a GPU.", "programs": ["dft", "dft", "PET-MAD-S 1.6.0", "dft-python", "simple-dftd3 1.7"], "r²SCAN+rVV10": {"core_hours": 1779.43, "card_hours": 0.23}, "rev-vdW-DF2": {"core_hours": 127.4}, "optB88-vdW": {"core_hours": 139.16}, "HSE06-D3(BJ)": {"core_hours": 62.6, "card_hours": 0.01}, "ωB97M-V": {"core_hours": 260.31, "card_hours": 0.01}, "searches, and other runs": {"core_hours": 708.48, "card_hours": 0.28}}}